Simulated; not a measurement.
{"formula": "CuMnIn2Te4", "space_group": "I-42m", "property": "relaxed structure and formation energy", "method": {"name": "r²SCAN+rVV10", "program": "dft", "known_error": "On compounds with a large volume per atom in our tests, it missed measured formation enthalpies by 0.06 eV per atom and volumes by 1.7% on average. Its competing phases and elements may have used one too. Put on one zero, their energies agreed within 0.13 meV per atom in nine of ten, but about one magnetic run in fifty ended in another state."}, "notes": ["A learned potential took the relaxation's first steps, and DFT finished it. No distortion of lower symmetry was looked for, except any that an order of spins or orbitals brings, so the crystal may be unstable against one.", "The values with spin–orbit coupling rest on a further run, with no atom moved and the spins started along c. All the others leave it out.", "The hull is built from a list of measured and predicted phases of these elements, in the same method. Most of those were relaxed by a learned potential and then loosely by DFT, which in a few left the potential's cell as it was.", "In our tests the cohesive energies of 22 transition metals missed by 0.4 eV per atom on average, and a compound carries its elements' errors in proportion.", "The states at the Fermi level are averaged over about 0.1 eV.", "Our list of phases has no other structure of this formula, so none was compared.", "r²SCAN+rVV10 can give a metal moments that are too large, or that the real one lacks, and can choose the wrong order."], "values": {"formation_energy_eV_per_atom": -0.314, "energy_above_hull_meV_per_atom": 104, "cohesive_energy_eV_per_atom": 3.18, "band_gap_eV": 0.0, "states_at_fermi_level_per_eV_per_atom": 0.41, "unenhanced_sommerfeld_coefficient_mJ_per_K2_per_mol_of_atoms": 0.97, "density_g_per_cm3": 5.57, "volume_Å3_per_atom": 31.99, "magnetic_order": "ferromagnetic", "kind_of_order_is_decided_in_this_method": true, "net_moment_μB_per_formula_unit": 4.22, "formation_energy_with_spin_orbit_eV_per_atom": -0.307, "band_gap_with_spin_orbit_eV": 0.0, "states_at_fermi_level_with_spin_orbit_per_eV_per_atom": 0.44, "dimensions_of_bonding": 3, "is_polar": false, "nearest_neighbours_Å": {"Cu–Te": 2.58, "Mn–Te": 2.7, "In–Te": 2.87}, "neighbours": {"Cu": "4 Te at 2.58 Å [CuTe₄ tetrahedron, angles 106 to 116°]", "Mn": "4 Te at 2.70 Å [MnTe₄ tetrahedron, angles 105 to 119°]", "In": "4 Te at 2.87 Å [InTe₄ tetrahedron, angles 104 to 112°]", "Te": "1 Cu at 2.58 Å, 1 Mn at 2.70 Å and 2 In at 2.87 Å"}, "lowest_mixture_of_other_formulas": [{"formula": "CuInTe2", "space_group": "I-42d", "share_of_atoms": 0.5, "formation_energy_eV_per_atom": -0.333, "structure_is_from": "the Materials Project"}, {"formula": "InTe", "space_group": "R3m", "share_of_atoms": 0.25, "formation_energy_eV_per_atom": -0.439, "structure_is_by_analogy": true}, {"formula": "MnTe", "space_group": "P4/nmm", "share_of_atoms": 0.25, "formation_energy_eV_per_atom": -0.568, "structure_is_from": "our own calculations"}], "energy_above_that_mixture_meV_per_atom": 104}, "structure": {"cell": {"a": 6.385, "c": 12.555}, "sites": [["Cu", "2a", 0, 0, 0], ["Mn", "2b", 0, 0, 0.5], ["In", "4d", 0, 0.5, 0.25], ["Te", "8i", 0.2425, 0.2425, 0.109]], "relaxed_in": "r²SCAN+rVV10", "before_relaxation": {"source": "a calculated one from the Alexandria database", "space_group": "I-42m", "cell": {"a": 6.457, "c": 12.715}, "sites": [["Cu", "2a", 0, 0, 0], ["Mn", "2b", 0, 0, 0.5], ["In", "4d", 0, 0.5, 0.25], ["Te", "8i", 0.245, 0.245, 0.1074]]}}, "notes_on_the_results": {"notes": ["Through its 4 Te, Cu shares corners with 4 Mn and 8 In. Through its 4 Te, Mn shares corners with 4 Cu and 8 In. Through its 4 Te, In shares corners with 4 Cu, 4 Mn and 4 In (In–Te–In 104°).", "The formation energy is relative to fcc Cu, antiferromagnetic δ-Mn (lower in r²SCAN+rVV10 than its usual form), fcc In and trigonal Te.", "The MnTe in the mixture lies 12 meV per atom below its usual form, which is in space group P6_3/mmc (COD 1537607)."]}, "run_times": {"relaxation_and_ground_state": ["The learned potential PET-OMat, first guess at the structure, which DFT may not use (8 atoms): 9 s on 4 vCPUs (Intel Xeon).", "r²SCAN+rVV10 single point, 6 runs (8 atoms, spin-polarised): from 14 s to 42 s (both of those: 75 k-points, light settings) on 4 vCPUs, summing to 2.7 min.", "r²SCAN+rVV10 single point, 9 runs (spin-polarised): from 17 s (8 atoms, 8×8×8 k-mesh, light settings) to 3.2 min (32 atoms, 128 k-points) on 16 vCPUs (AMD EPYC), summing to 9.5 min.", "r²SCAN+rVV10 relaxation, 5 runs (spin-polarised): from 17 s (8 atoms, 147 k-points, 4 steps) to 4.1 min (32 atoms, 48 k-points, 5 steps) on 16 vCPUs (AMD EPYC), summing to 7.6 min.", "r²SCAN+rVV10 relaxation (16 atoms, 98 k-points, spin-polarised, 6 steps): 9.4 min on 32 vCPUs (AMD EPYC).", "r²SCAN+rVV10 single point, 2 runs (16 atoms, 192 k-points, spin-polarised): 6.0 to 6.5 min each on 16 vCPUs (AMD EPYC).", "r²SCAN+rVV10 single point with band energies (8 atoms, 8×8×8 k-mesh, bands at 100 k-points, spin-polarised): 35 s on 16 vCPUs (AMD EPYC).", "r²SCAN+rVV10 single point with density of states (8 atoms, 75 k-points, 600-point k-mesh for the density of states, spin-polarised): 15 s on 16 vCPUs (AMD EPYC).", "r²SCAN+rVV10+SOC single point with density of states (8 atoms, 75 k-points, 600-point k-mesh for the density of states): 2.4 min on 16 vCPUs (AMD EPYC).", "Together these used 14 vCPU-hours."]}}